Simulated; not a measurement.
{"formula": "LaMgNi10", "space_group": "Pmmm", "property": "relaxed structure and formation energy", "method": {"name": "r²SCAN", "program": "dft", "known_error": "On magnetic metals in our tests, it missed measured formation enthalpies by 0.08 eV per atom and volumes by 2% on average. Its competing phases and elements may have used any of our builds. Put on one zero, their energies agreed within 0.13 meV per atom in nine of ten, but about one magnetic run in fifty ended in another state."}, "notes": ["A learned potential took the relaxation's first steps, and DFT finished it. No distortion of lower symmetry was looked for, except any that an order of spins or orbitals brings, so the crystal may be unstable against one.", "The hull is built from a list of measured and predicted phases of these elements, in the same method. Most of those were relaxed by a learned potential and then loosely by DFT, which in a few left the potential's cell as it was.", "In our tests the cohesive energies of 22 transition metals missed by 0.4 eV per atom on average, and a compound carries its elements' errors in proportion.", "The states at the Fermi level are averaged over about 0.1 eV.", "A label such as Ni1 counts that element's sites, in the structure's order.", "The formation energy is relative to double hcp La, hcp Mg and ferromagnetic fcc Ni.", "Our list of phases has no other structure of this formula, so none was compared.", "r²SCAN can give a metal moments that are too large, or that the real one lacks, and can choose the wrong order."], "values": {"formation_energy_eV_per_atom": -0.101, "energy_above_hull_meV_per_atom": 58, "cohesive_energy_eV_per_atom": 4.45, "band_gap_eV": 0.0, "states_at_fermi_level_per_eV_per_atom": 0.8, "unenhanced_sommerfeld_coefficient_mJ_per_K2_per_mol_of_atoms": 1.88, "density_g_per_cm3": 7.84, "volume_Å3_per_atom": 13.24, "magnetic_order": "ferromagnetic", "kind_of_order_is_decided_in_this_method": true, "net_moment_μB_per_formula_unit": 4.64, "dimensions_of_bonding": 3, "is_polar": false, "nearest_neighbours_Å": {"Ni–Ni": 2.36, "Mg–Ni": 2.65, "La–Ni": 2.86}, "neighbours": {"La": "18 Ni at 2.86 to 3.18 Å and 2 La at 3.94 Å", "Mg": "18 Ni at 2.65 to 3.11 Å", "Ni1": "8 Ni at 2.36 Å and 4 Mg at 3.11 Å [distorted icosahedron]", "Ni2": "8 Ni (4 at 2.47 and 4 at 2.50 Å) and 4 La at 3.11 Å [distorted icosahedron]", "Ni3": "9 Ni at 2.36 to 2.75 Å, 2 Mg at 2.73 Å and 1 La at 2.89 Å", "Ni4": "8 Ni (4 at 2.38, 2 at 2.50 and 2 at 2.75 Å), 1 Mg at 2.65 Å and 2 La at 2.86 Å", "Ni5": "8 Ni at 2.36 to 2.47 Å, 2 Mg at 3.06 Å and 2 La at 3.18 Å [distorted icosahedron]"}, "shortest_distances_of_other_pairs_Å": {"Mg–Mg": 3.94}, "lowest_mixture_of_other_formulas": [{"formula": "LaNi5", "space_group": "P6/mmm", "share_of_atoms": 0.5, "formation_energy_eV_per_atom": -0.235, "structure_is_from": "the Materials Project"}, {"formula": "MgNi2", "space_group": "P6_3/mmc", "share_of_atoms": 0.25, "formation_energy_eV_per_atom": -0.167, "structure_is_from": "the Materials Project"}, {"formula": "Ni", "share_of_atoms": 0.25}], "energy_above_that_mixture_meV_per_atom": 58}, "structure": {"cell": {"a": 3.943, "b": 4.805, "c": 8.383}, "sites": [["La", "1a", 0, 0, 0], ["Mg", "1g", 0, 0.5, 0.5], ["Ni", "1d", 0.5, 0, 0.5], ["Ni", "1f", 0.5, 0.5, 0], ["Ni", "2q", 0, 0, 0.3445], ["Ni", "2r", 0, 0.5, 0.1842], ["Ni", "4v", 0.5, 0.2542, 0.259]], "relaxed_in": "r²SCAN", "before_relaxation": {"source": "a calculated one from the Alexandria database", "space_group": "Pmmm", "cell": {"a": 3.997, "b": 4.842, "c": 8.431}, "sites": [["La", "1a", 0, 0, 0], ["Mg", "1g", 0, 0.5, 0.5], ["Ni", "1d", 0.5, 0, 0.5], ["Ni", "1f", 0.5, 0.5, 0], ["Ni", "2q", 0, 0, 0.344], ["Ni", "2r", 0, 0.5, 0.1834], ["Ni", "4v", 0.5, 0.2533, 0.258]]}}, "run_times": {"relaxation_and_ground_state": ["The learned potential PET-OMat, first guess at the structure, which DFT may not use (12 atoms): 6 s on 4 vCPUs (AMD EPYC).", "r²SCAN single point, 17 runs (12 atoms): from 24 s (210 k-points, light settings) to 58 s (210 k-points, spin-polarised, light settings) on 4 vCPUs (Intel Xeon), summing to 12 min.", "r²SCAN single point, 18 runs (spin-polarised): from 15 s (24 atoms, 108 k-points, light settings) to 69 s (12 atoms, 550 k-points) on 16 vCPUs, summing to 10 min.", "r²SCAN relaxation (12 atoms, 252 k-points, spin-polarised, 5 steps): 20 s on 16 vCPUs (AMD EPYC).", "r²SCAN single point, 3 runs (12 atoms, 210 k-points, spin-polarised, light settings): 2.5 to 14 min each on 4 vCPUs (Intel Xeon), summing to 24 min.", "r²SCAN single point (12 atoms, 210 k-points, spin-polarised, light settings): 2.5 min on 16 vCPUs (Intel Xeon).", "r²SCAN single point with band energies (12 atoms, 550 k-points, bands at 250 k-points, spin-polarised): 25 s on 16 vCPUs (AMD EPYC).", "Together these used 6.0 vCPU-hours."]}}